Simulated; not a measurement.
{"formula": "BaMg2F7", "space_group": "Cmmm", "property": "band gap", "method": {"name": "HSE06, without phonons or spin–orbit coupling", "program": "dft", "known_error": "We have no test on such magnets, and in our tests on 44 magnetic insulators of 3d metals HSE06 missed the measured gap by 0.7 eV on average."}, "notes": ["Whether the gap is direct is judged in the zone of the magnetic cell, which is twice as large as the crystal's primitive cell and folds its bands.", "The remaining notes are on the crystal's structure and ground state.", "r²SCAN can choose the wrong magnetic order, or give one to a crystal that really has none."], "values": {"band_gap_eV": 1.84, "gap_type": "indirect, but nearly direct", "least_direct_gap_eV": 1.85, "sizes_of_the_largest_moments_within_atomic_spheres_μB": {"F": 0.71}}, "structure": {"cell": {"a": 6.335, "b": 10.525, "c": 3.897}, "sites": [["Ba", "2a", 0, 0, 0], ["Mg", "4j", 0, 0.2946, 0.5], ["F", "2c", 0.5, 0, 0.5], ["F", "4i", 0, 0.2791, 0], ["F", "8q", 0.2023, 0.1337, 0.5]], "relaxed_in": "r²SCAN", "starting_structure": "a calculated one from the Alexandria database"}, "ground_state": {"method": "r²SCAN", "program": "dft", "energy_above_hull_meV_per_atom": 97, "band_gap_eV": 0.53, "magnetic_order": "antiferromagnetic"}, "run_times": {"this_property": ["HSE06 single point with band energies (20 atoms, 30 k-points, bands at 6 k-points, spin-polarised): 39 s on 16 vCPUs (AMD EPYC)."]}}